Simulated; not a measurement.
{"formula": "LiSr2Al(CN2)4", "space_group": "C2/c", "property": "band gap under pressure", "method": {"name": "r²SCAN, from cells of slightly less and more volume with the shape and atoms relaxed, at 0 K", "program": "dft", "known_error": "In our tests of r²SCAN on nine mostly stiff crystals without moments, the gap's dE/d ln V was on average 1.0 eV from the measured one and its dE/dP 7 meV per GPa, though a soft crystal's error per GPa can be many times that."}, "notes": ["The remaining notes are on the crystal's structure and ground state.", "The gap in r²SCAN is typically 20 to 30% too narrow, by our tests."], "caution": "Some of these results are doubtful; see the notes after them.", "structure": {"cell": {"a": 7.242, "b": 19.869, "c": 7.246, "beta": 119.51}, "sites": [["Li", "4e", 0, 0.1315, 0.25], ["Sr", "4e", 0, 0.6262, 0.25], ["Sr", "4e", 0, 0.8745, 0.25], ["Al", "4e", 0, 0.3669, 0.25], ["C", "8f", 0.1253, 0.2511, 0.1241], ["C", "8f", 0.233, 0.4774, 0.4813], ["N", "8f", 0.1203, 0.3136, 0.1287], ["N", "8f", 0.134, 0.1907, 0.1157], ["N", "8f", 0.219, 0.4145, 0.4678], ["N", "8f", 0.2514, 0.4626, -0.0009]], "relaxed_in": "r²SCAN", "starting_structure": "a calculated one from the Materials Cloud three-dimensional crystals database, as copied in the data set Massive Atomic Diversity"}, "values": {"gap_slope_with_pressure_meV_per_GPa": 36.6, "gap_slope_with_log_volume_eV": -1.85, "least_direct_gap_slope_with_log_volume_eV": null, "hydrostatic_bulk_modulus_GPa": 50.4}, "ground_state": {"method": "r²SCAN", "program": "dft", "energy_above_hull_meV_per_atom": 7, "band_gap_eV": 4.0, "magnetic_order": "none"}, "notes_on_the_results": {"notes": ["With 2% less and more volume (steps of 0.02 in ln V), and the shape and atoms relaxed, the pressure changes by +1.06 and −0.96 GPa, which is a bulk modulus of 50.4 GPa. Each 1% of volume changes a by 0.52%, b by 0.04% and c by 0.52%, and the angles too.", "The r²SCAN gap changes by +33 meV when squeezed and by −41 meV when stretched, so dE/d ln V is −1.85 eV and dE/dP is 36.6 meV per GPa.", "The least direct gap is given no slope, since the cell folds the bands of a smaller one.", "In this method a strain lowers the structure's energy, so it is mechanically unstable, and these results are for it with its symmetry kept."]}, "run_times": {"this_property": ["r²SCAN relaxation in a fixed cell, 7 runs (32 atoms, 90 k-points): from 12 s (3 steps) to 41 s (7 steps) on 16 vCPUs (AMD EPYC), summing to 3.3 min.", "r²SCAN single point with band energies, 3 runs (32 atoms, 24 k-points, bands at 34 k-points): 10 to 12 s each on 16 vCPUs (AMD EPYC), summing to 32 s.", "Together these used 62 vCPU-minutes."]}}